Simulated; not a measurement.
{"formula": "BaSi7P10", "space_group": "P1", "property": "Seebeck coefficient against doping and temperature", "of": {"carriers": "electrons"}, "method": {"name": "Boltzmann equation at a constant relaxation time, on r²SCAN's bands with spin–orbit coupling", "program": "The DFT code and BoltzTraP2 26.3.1"}, "notes": ["BoltzTraP2 interpolated the bands from 435 k-points that symmetry leaves distinct, and misses further points near the edges by about 1 meV.", "Each mass is that of one parabolic band with as many electrons and the same conductivity or Seebeck coefficient. Those are of the electrons alone, and count the undoped crystal's own among them.", "The values without an axis are for grains of all orientations side by side. In so low a symmetry the axes are the conductivity's principal ones, which are found anew at each doping and temperature.", "While one sign of carrier conducts, the coefficient depends on how the relaxation time changes with energy, and not on its length. The second set of values has scattering in proportion to the density of states, which in doped crystals missed measurements by more, nearly always falling short, and sometimes had the wrong sign.", "Doping only moves the Fermi level in the static crystal's bands, which is crude at 10²¹ per cm³. Phonon drag and polarons are left out, and whether the crystal can be so doped or so heated isn't calculated."], "caution": "Some of these results are doubtful; see the notes after them.", "values": {"net_doping_per_cm3": [1e+18, 1e+19, 1e+20, 1e+21], "seebeck_coefficient_microvolt_per_K": {"300 K": [-420, -234, -113, -38], "600 K": [-560, -366, -196, -74], "900 K": [-597, -440, -254, -102]}, "seebeck_coefficient_with_scattering_by_density_of_states_microvolt_per_K": {"300 K": [-346, -158, -35, -7], "600 K": [-451, -256, -95, -18], "900 K": [-510, -328, -150, -36]}, "seebeck_coefficient_by_axis_microvolt_per_K": {"best conducting": {"300 K": [-413, -225, -100, -36], "600 K": [-542, -348, -181, -68], "900 K": [-580, -423, -239, -94]}, "second": {"300 K": [-414, -227, -110, -36], "600 K": [-554, -360, -193, -70], "900 K": [-610, -436, -251, -99]}, "third": {"300 K": [-486, -302, -152, -43], "600 K": [-619, -422, -230, -87], "900 K": [-614, -478, -284, -119]}}, "conductivity_over_relaxation_time_1e18_per_ohm_m_s": {"300 K": [0.072, 0.71, 6.5, 47], "600 K": [0.064, 0.63, 6.0, 45], "900 K": [0.063, 0.56, 5.3, 41]}, "conductivity_over_relaxation_time_by_axis_1e18_per_ohm_m_s": {"best conducting": {"300 K": [0.12, 1.2, 9.5, 59], "600 K": [0.096, 0.94, 8.3, 55], "900 K": [0.088, 0.77, 7.1, 50]}, "second": {"300 K": [0.073, 0.71, 6.1, 43], "600 K": [0.061, 0.6, 5.6, 41], "900 K": [0.059, 0.52, 4.9, 37]}, "third": {"300 K": [0.022, 0.24, 3.8, 39], "600 K": [0.034, 0.35, 4.0, 38], "900 K": [0.043, 0.38, 3.9, 37]}}, "undoped_seebeck_coefficient_microvolt_per_K": {"600 K": -587, "900 K": -469}, "undoped_seebeck_coefficient_with_scattering_by_density_of_states_microvolt_per_K": {"600 K": -823, "900 K": -561}, "undoped_seebeck_coefficient_by_axis_microvolt_per_K": {"best conducting": {"600 K": -563, "900 K": -450}, "second": {"600 K": -744, "900 K": -510}, "third": {"600 K": -433, "900 K": -456}}, "undoped_conductivity_over_relaxation_time_1e18_per_ohm_m_s": {"600 K": 0.00049, "900 K": 0.024}, "undoped_conductivity_over_relaxation_time_by_axis_1e18_per_ohm_m_s": {"best conducting": {"600 K": 0.00074, "900 K": 0.033}, "second": {"600 K": 0.00042, "900 K": 0.02}, "third": {"600 K": 0.00031, "900 K": 0.018}}, "undoped_carriers_of_each_sign_per_cm3": {"600 K": 6200000000000000.0, "900 K": 3.5e+17}, "fermi_level_above_the_conduction_band_bottom_eV": {"300 K": [-0.06, 0.01, 0.12, 0.33], "600 K": [-0.19, -0.06, 0.08, 0.32], "900 K": [-0.34, -0.17, 0.02, 0.3]}, "conductivity_mass_in_electron_masses": {"300 K": [0.39, 0.4, 0.44, 0.6], "600 K": [0.44, 0.45, 0.47, 0.63], "900 K": [0.51, 0.51, 0.53, 0.68]}, "seebeck_mass_in_electron_masses": {"300 K": [0.57, 0.6, 0.9, 1.3], "600 K": [0.84, 0.86, 1.0, 1.3], "900 K": [1.0, 1.0, 1.1, 1.2]}, "highest_power_factor_over_relaxation_time_1e10_W_per_m_K2_s": {"300 K": 9.4, "600 K": 28, "900 K": 48}, "doping_at_that_power_factor_per_cm3": {"300 K": 2e+20, "600 K": 4e+20, "900 K": 5e+20}, "seebeck_coefficient_at_that_power_factor_microvolt_per_K": {"300 K": -82, "600 K": -120, "900 K": -143}, "with_a_coefficient_of_at_least_100_microvolt_per_K": {"highest_power_factor_over_relaxation_time_1e10_W_per_m_K2_s": {"300 K": 9.0}, "doping_at_that_power_factor_per_cm3": {"300 K": 1e+20}, "seebeck_coefficient_at_that_power_factor_microvolt_per_K": {"300 K": -100}}, "gap_of_these_bands_eV": 1.01}, "structure": {"cell": {"a": 6.218, "b": 8.157, "c": 8.203, "alpha": 106.8, "beta": 98.75, "gamma": 105.32}, "sites": [["Ba", "1a", -0.002, 0.0011, 0.0004], ["Si", "1a", 0.0407, 0.825, 0.4482], ["Si", "1a", 0.2354, 0.586, 0.0878], ["Si", "1a", 0.4145, 0.2986, 0.7394], ["Si", "1a", 0.4861, 0.6427, 0.5236], ["Si", "1a", 0.5692, 0.0114, 0.3634], ["Si", "1a", 0.6651, 0.3833, 0.1722], ["Si", "1a", 0.9463, 0.4645, 0.6196], ["P", "1a", 0.1008, 0.3566, 0.8182], ["P", "1a", 0.2087, 0.7265, 0.6459], ["P", "1a", 0.2784, 0.092, 0.4575], ["P", "1a", 0.3527, 0.4327, 0.2535], ["P", "1a", 0.4493, 0.8453, 0.0837], ["P", "1a", 0.5436, 0.1678, 0.9136], ["P", "1a", 0.6659, 0.554, 0.7262], ["P", "1a", 0.7554, 0.9069, 0.5576], ["P", "1a", 0.8352, 0.255, 0.3486], ["P", "1a", 0.9178, 0.6393, 0.1659]], "relaxed_in": "r²SCAN", "starting_structure": "a calculated one from the Open Quantum Materials Database"}, "ground_state": {"method": "r²SCAN", "program": "dft", "energy_above_hull_meV_per_atom": 0, "magnetic_order": "none"}, "notes_on_the_results": {"notes": ["The undoped crystal's own electrons and holes change the coefficient by 10 μV/K or more up to 10¹⁸ per cm³ at 900 K, and the second set's often at heavier doping and lower temperature too. Those values hang on the gap, and on giving electrons and holes the same relaxation time. r²SCAN usually makes a gap too narrow. HSE06 gives these bands a gap of 1.38 eV.", "The bands have a gap of 1.01 eV, against a gap of 1.01 eV without spin–orbit coupling.", "Within 0.3 eV of their bottom, the conduction bands have minima at the zone-boundary point k = (0, 0, 0.5) (one valley), at the zone-boundary point k = (0.5, −0.5, 0) (one valley, 0.09 eV higher) and at the zone-boundary point k = (0.5, −0.5, 0.5) (one valley, 0.11 eV higher). Here k is in the reciprocal axes of the conventional cell. Valleys with a barrier of under 15 meV between them count as one.", "The undoped values hang on the gap, and the coefficient above all on the assumption that electrons and holes have the same relaxation time. At 600 K they hold only for a perfect crystal, since a real one's defects can outnumber so few carriers. At 600 K the coefficient can be tens of μV/K off, since the sums count no state over 18 kT from the Fermi level. At 300 K the gap is too wide for the sums to give them.", "The highest power factor is sought among the dopings of 10¹⁷ to 10²¹ per cm³ that give the coefficient the carriers' own sign, and leave the Fermi level within 0.5 eV of the gap. At 300 K its coefficient is under 100 μV/K in size, so the carriers' own conduction of heat would leave a poor thermoelectric.", "The remaining notes are on the crystal's structure and ground state.", "At its size, the gap in r²SCAN is typically 20 to 40% too narrow, by our tests, and can be under half the real one."], "on_the_method": {"known_error": "In our only tests with gaps over 1 eV in r²SCAN, on three oxides and TiCoSb, whose gaps reach 2.2 eV, it fell short of all 14 measured coefficients, typically by a third."}}, "run_times": {"this_property": ["r²SCAN+SOC single point with band energies, 3 runs (18 atoms, 36 k-points): from 69 s (bands at 62 k-points) to 2.6 min (bands at 226 k-points) on 16 vCPUs (AMD EPYC), summing to 5.9 min.", "BoltzTraP2, band interpolation and Boltzmann transport (18 atoms, 22 bands, 435 irreducible k-points): 10 s on 4 vCPUs (AMD EPYC).", "BoltzTraP2, band interpolation and search for valleys (18 atoms, 22 bands, 435 irreducible k-points): 6 s on 4 vCPUs (AMD EPYC).", "Together these used 96 vCPU-minutes."]}}